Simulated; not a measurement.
{"formula": "Zn3BeS4", "space_group": "I-42m", "property": "barrier to an atom's migration", "of": {"atom": "S", "mechanism": "interstitial", "path": "the easiest that leads in all three directions"}, "method": {"name": "r²SCAN in a supercell, on paths from nudged elastic bands in the learned potential PET-MAD", "program": "The DFT code, with UPET 0.3.1 and ASE 3.30 for the paths", "known_error": "For insulators' own interstitials we have compared only four barriers with measurements, and plain r²SCAN was 0.2 to 0.4 eV too low for F in three fluorites, and 0.06 for Ag in AgBr."}, "notes": ["The barrier is the least energy, above the lowest form of one isolated interstitial, at which the hops that were found join into one network in three directions. The energy to make the interstitial, its binding to other defects, and zero-point motion are left out.", "The supercell has 64 atoms and repeats every 10.5 Å, with the crystal's lattice held. The supercell is neutral, but its interstitial may pass charge to the crystal's bands, and a real one may be charged.", "The potential's own figures, the hops' lengths, the neighbours at the saddle and the size corrections come from structures that the learned potential PET-MAD relaxed and DFT didn't. The potential was trained on r²SCAN.", "Each energy has its own size correction, for the strain between the defect and its periodic copies, which the potential finds in a cell of 320 atoms.", "For such a defect a potential can be much farther from DFT than for a simple ion in a salt.", "The search follows a limited number of forms and hops, and can miss a lower path.", "Fixed settings of the search for hops, unless a run says otherwise: BFGS relaxes the defect's forms to 0.015 eV/Å or for 150 steps, whichever comes first. Each hop is first relaxed halfway along, in up to 5 of the roomiest ways past the atoms in between. Only hops that may bear on a barrier, and a few more, get a band, by one of those ways. Another way gets one only if its middle lies below that band's top, so a lower way can be missed. A band starts with 5 to 9 images between its ends, and has springs of 1 eV/Å² and the improved tangent. FIRE moves it to 0.3 eV/Å or for 25 steps, and then, with its top image climbing and looser limits for the others, to 0.04 eV/Å or for 80 steps. A band that passes a resting place is split there. A top image that hasn't settled is then moved on its own, by BFGS. A hop is given up if its ends relax to other places, if over 0.12 eV/Å is left on its top image, or if an atom jumps over 2.2 Å between images. In a larger cell BFGS relaxes each form and saddle to 0.01 eV/Å or for 110 steps, with a saddle kept from moving along its unstable mode, or along its band if none is found. It counts as lost there if its fastest atom's distance to one of its 4 nearest neighbours changes by over 0.3 Å. Any band still running 120 minutes into the search is stopped, and so is any relaxation at 180 minutes.", "Fixed settings of the denser bands in PET-MAD: up to 12 hops that still have no saddle, and may decide the easiest path or the barrier that was asked for, get such bands from two starts, and keep the lower. Those have 7 to 35 images between their ends, whatever number the run has set, and springs of 5 eV/Å². FIRE moves them whole for up to 250 steps, and only then do their top images climb, by BFGS. They are given up 220 minutes into the search, and in this potential the search's other two limits on time are 180 minutes longer than usual.", "Fixed settings of DFT's correction of a hop: it takes up to 10 quasi-Newton steps, which start from the potential's force constants and move no atom over 0.2 Å. They end once the next is predicted to change the energy by under 0.02 eV, or 0.06 after the last that is allowed, and that change is added. A saddle whose first forces reach 0.15 eV/Å (rms) is also tested by a step off it, if any step is left.", "The remaining notes are on the crystal's structure and ground state.", "The gap in r²SCAN is typically 20 to 30% too narrow, by our tests."], "values": {"barrier_in_all_three_directions_eV": 0.59, "hops_calculated_in_DFT": [{"between": "form B and form D", "atoms_move_by_Å": [2.03, 1.18, 0.9], "saddle_above_the_lowest_form_eV": 0.59}, {"between": "form B and form D", "atoms_move_by_Å": [1.92, 1.18, 0.9], "saddle_above_the_lowest_form_eV": 0.59}], "energy_above_the_lowest_form_eV": {"form A": 0.0, "form B": 0.02}, "neighbours_of_the_atom_that_moves_farthest": {"at_the_limiting_saddle": "1 Zn at 2.15 Å, 3 more Zn at 2.79 to 3.04 Å and 1 Be at 3.06 Å", "nearest_other_atom_there": "S at 2.34 Å", "nearest_Zn_there_had_they_not_moved": "1.50 Å"}, "size_correction_in_the_barrier_eV": 0.02, "by_the_learned_potential_alone": {"barrier_in_all_three_directions_eV": 0.68, "energies_along_the_limiting_hop_without_size_correction_eV": [0.12, 0.36, 0.66, 0.46, 0.29, 0.31, 0.27], "limiting_hop_bows_by_Å": 0.3}}, "structure": {"cell": {"a": 5.262, "c": 10.485}, "sites": [["Zn", "2a", 0, 0, 0], ["Zn", "4d", 0, 0.5, 0.25], ["Be", "2b", 0, 0, 0.5], ["S", "8i", 0.2329, 0.2329, 0.382]], "relaxed_in": "r²SCAN", "starting_structure": "a calculated one from the Alexandria database"}, "ground_state": {"method": "r²SCAN", "program": "dft", "energy_above_hull_meV_per_atom": 12, "magnetic_order": "none"}, "notes_on_the_results": {"notes": ["As the potential relaxes it, without DFT, the interstitial can rest in several forms. Form A is a pair of S atoms 2.10 Å apart, in place of one on a site of S. Form B, which is 0.13 eV higher, is a pair of S atoms 2.09 Å apart, in place of one on a site of S. Form C, which is 0.24 eV higher, is a pair of S atoms 2.02 Å apart, in place of one on a site of S. Form D, which is 0.24 eV higher, is a pair of S atoms 2.03 Å apart, in place of one on a site of S.", "For the lowest interstitial, the limiting saddle, the other form and the other saddle, DFT's energy is that of a structure which the potential relaxed and DFT didn't, since DFT's forces on it were already small. The path also needs 4 other kinds of hop, with lower saddles, which this calculation left to the potential.", "The interstitial and the saddle were both started with a spin, and ended with none.", "On the potential's interstitial and saddle, r²SCAN found forces of 0.06 eV/Å (rms), for which the change from relaxing, under 0.02 eV, was only estimated.", "Of 40 candidate hops, the potential has a finished band for 29. The search dropped 8 of the 40 beforehand, for lying over about 5 eV halfway or for sliding to another resting place. With no correction for the cell's size, it has the limiting hop's top at 0.66 eV. The lowest hops that this calculation left to the potential are one from form A to form C, of 1.03 Å, with its top at 0.23 eV; one from form A to form B, of 1.54 Å, at 0.29 eV; one from form D to form D, of 0.81 Å along ⟨110⟩, at 0.31 eV. Those with no finished band include one from form B to form C, in which 3 atoms move, by 2.29, 1.01 and 1.00 Å, whose roughly relaxed middle lies at 0.74 eV.", "The easiest path, which crosses the crystal in the ab plane, takes 0.32 eV, by a calculation that rests partly on structures which only the potential relaxed.", "In the supercell the potential has 0.42 eV for the saddle that limits its own easiest path, and on the same structures, with no atom moved, a second potential, PET-OMat, has 0.34 eV."]}, "run_times": {"this_property": ["The learned potential PET-MAD, relaxations and nudged elastic bands for an interstitial's hops, then single points of the smaller cell in PET-OMat (65 atoms, at least 29 paths, minima and saddles relaxed again with 321 atoms): 44 min on 16 vCPUs (AMD EPYC).", "The learned potential PET-MAD, finite-difference Hessian to precondition DFT's steps, 4 runs (65 atoms): 33 to 36 s each on 4 vCPUs (Intel Xeon), summing to 2.4 min.", "r²SCAN single point, 4 runs (65 atoms, 1 k-point, spin-polarised): 32 to 42 s each on 4 vCPUs (AMD EPYC), summing to 2.5 min.", "Together these used 12 vCPU-hours."]}}